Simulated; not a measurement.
{"formula": "Cs2RbSnSb2", "space_group": "Ibam", "property": "orbital make-up of the electronic states", "method": {"name": "r²SCAN+rVV10, with Löwdin's projections of the states", "program": "our DFT code", "known_error": "In our tests on 61 crystals, our DFT code and VASP agreed within 0.05 eV on a centre and 1 point on a share nine times in ten, but another choice of orbitals often changes a share by 10 to 60% of itself, and typically moves a centre by 0.1 eV, or by 0.3 for an early metal's d and 0.7 for a metal's p."}, "notes": ["Our DFT code projects the states on free atoms' orbitals, made orthogonal by Löwdin's method, and our own script averages over energy, so counts and shares are approximate.", "A shell's centre is the mean energy of the middle 80% of its filled states, over all its element's atoms, and its marks are the means around their 10% and 90% points. Its count includes its share of the bonds, so a formally empty shell has one too.", "Energies are from the Fermi level, and states are counted down to −17 eV. A shell may have gaps between its marks, so its centre is a mean and needn't be a level. Weight in a distant band can pull a mark far out, and the centre too.", "Densities of states are of both spins, and are converged to about 5%, except beside narrow peaks and in dips. Those at the Fermi level are averaged over about 0.1 eV, so beside a steep edge they take in its tail.", "The empty d shells of Cs and Rb aren't projected on, though those of Ca, Sr and Ba are. So the other atoms' figures take in part of that weight, and can read up to about a fifth higher than they would beside one of those three.", "The rest of the states lies in shells that aren't named, such as most elements' outer s, or in no orbital, as between the atoms. Most metals' empty p shells aren't projected on, so their neighbours' counts and shares take in part of that weight.", "These states are calculated without spin–orbit coupling, which would split Cs 5p, Rb 4p, Sb 5p and Sn 5p."], "structure": {"cell": {"a": 8.336, "b": 16.845, "c": 7.636}, "sites": [["Cs", "8j", 0.2412, 0.3272, 0], ["Rb", "4a", 0, 0, 0.25], ["Sn", "4b", 0.5, 0, 0.25], ["Sb", "8j", 0.1931, 0.5998, 0]], "relaxed_in": "r²SCAN+rVV10", "starting_structure": "a calculated one from the Alexandria database"}, "values": {"filled_shells": {"Cs 5p": {"electrons_per_atom": 6.0, "centre_eV": -10.45, "lower_mark_eV": -10.7, "upper_mark_eV": -10.0}, "Rb 4p": {"electrons_per_atom": 6.0, "centre_eV": -12.95, "lower_mark_eV": -13.2, "upper_mark_eV": -12.7}, "Sn 5s": {"electrons_per_atom": 1.7, "centre_eV": -7.16, "lower_mark_eV": -10.5, "upper_mark_eV": -1.9}, "Sn 5p": {"electrons_per_atom": 2.3, "centre_eV": null, "lower_mark_eV": null, "upper_mark_eV": -2.1}, "Sb 5s": {"electrons_per_atom": 1.7, "centre_eV": -8.92, "lower_mark_eV": -10.6, "upper_mark_eV": -6.0}, "Sb 5p": {"electrons_per_atom": 4.1, "centre_eV": -2.0, "lower_mark_eV": -4.5, "upper_mark_eV": -0.9}}, "states_at_the_fermi_level_per_eV_per_atom": 0.36, "mean_states_per_eV_per_atom_in_ranges_from_the_fermi_level": {"−1.5 to 0 eV": 0.43, "−0.3 to 0 eV": 0.51, "0 to 0.3 eV": 0.31, "0 to 1.5 eV": 0.47}, "shares_at_the_fermi_level_percent": {"Sb 5p": 56, "Sn 5s": 20, "Sn 5p": 3, "Sb 5s": 1, "the rest": 20}, "states_at_the_fermi_level_per_eV_per_atom_of_its_element": {"Sn 5s": 0.43, "Sn 5p": 0.067, "Sb 5s": 0.011, "Sb 5p": 0.6}}, "ground_state": {"method": "r²SCAN+rVV10", "program": "our DFT code", "energy_above_hull_meV_per_atom": 75, "magnetic_order": "none"}, "notes_on_the_results": {"notes": ["Part of Sn 5p lies far down, among the s bands, which pull its lower mark down to −9.4 eV, and can pull its centre too, which comes out at −3.64 eV, so neither is given as a value.", "Within 1.5 eV of the Fermi level the density of states, per eV and atom and averaged over about 0.1 eV, is highest (1.36) at −1.30 eV. It stays above half of that from −1.58 to −1.12 eV, which reaches beyond those 1.5 eV. Unaveraged, it is under 0.002, as in a gap or a very light band, from about −0.97 to −0.37 eV."]}, "run_times": {"this_property": ["Our DFT code, r²SCAN+rVV10 single point with density of states (12 atoms, 5×5×5 k-mesh, 10×10×10 k-mesh for the density of states): 83 s on 16 vCPUs (Intel Xeon)."]}}